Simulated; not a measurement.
{"material": "amorphous SiO₂/largely crystalline HfO₂ with an oxide layer of 75% Tc and 25% Nb", "family": "dipole layers between amorphous silica and largely crystalline hafnia", "design": {"dopant": "Nb", "codopant": "Tc", "share": 75}, "added_cations_1e14_per_cm2": {"Nb": 1.81, "Tc": 5.44}, "method": "Learned potentials made this structure. NEP89 quenched the two films, and PET-MAD relaxed them, and then, with every mass set to 25 u, melted the middle of the stack at 5000 K, held it at 3200 K for 4.5 ps, cooled it to 1400 K in 9 ps and then to 100 K, and relaxed it. r²SCAN at 500 eV (PAW, Γ point, dipole correction) then relaxed it for up to 12 steps, towards 0.12 eV/Å. Atoms tagged 0 stayed where the potentials put them, and those tagged 2 moved as one body. The undoped stacks' and crystalline oxides' values were calculated beforehand in the DFT code, with the same PAW files. A threshold shift is the vacuum step of a blank, which is the same stack with a layer of HfO₂, less this stack's. In trials with Tc alone, no chain of bonds joined the silica to the hafnia in 8 of 11 cells. The shift of such a cell is that of two separate faces with the oxide between them, and not of a bonded gate stack.", "check_against_measurements": "This method missed its check: for six elements, differences between mean shifts were 0.32 V off, where 0.25 was allowed and predicting no change gives 0.44. That supports a large change's direction, and not its size. The other quantities are unchecked. No measured shift was compared for Nb. No measured shift was compared for Tc.", "limits": "There is no silicon channel, gate metal or fixed charge, and the layer was put at the interface by hand. The potentials have no explicit long-range electrostatics. PET-MAD's energies favour large dipoles more than r²SCAN's do, so it probably exaggerates differences between layers. The slab's free faces can set its gap. The melt's height is fixed by an assumed volume for each oxide, which the added thickness mostly repeats.", "note": "This is one small glass. Its step scatters from glass to glass by 0.6 to 1.2 V, depending on the layer, so only the mean of many is a prediction. A state's shares are as the DFT code divides it among the atoms, and another division would give other shares.", "zero_of_the_shifts": "The blank only adds HfO₂ to HfO₂, which should shift nothing, yet its vacuum step lies 0.26 ± 0.05 V from that of the stack with no layer, for an unknown cause. So the zero of these shifts is unsure by about that much, and those from the blank were mostly more negative than the measured ones.", "left_out_of_the_mean_because": "the gap was under 0.2 eV", "r2SCAN": {"vacuum_step_hafnia_less_silica_eV": 1.121, "slab_gap_eV": 0.009, "highest_filled_state_shares": {"O": 0.95, "Si": 0.0, "Hf": 0.04, "Nb": 0.0, "Tc": 0.01}, "lowest_empty_state_shares": {"O": 0.42, "Si": 0.02, "Hf": 0.0, "Nb": 0.0, "Tc": 0.55}, "threshold_shift_V": -2.729, "largest_force_left_eV_per_angstrom": 0.519, "dopants": {"Nb": {"effective_coordination_number": 3.99, "oxygen_bond_angstrom": 1.881, "share_of_its_oxygens_on_Si": 0.33, "share_of_its_oxygens_on_Hf": 0.44}, "Tc": {"effective_coordination_number": 4.0, "oxygen_bond_angstrom": 1.739, "share_of_its_oxygens_on_Si": 0.19, "share_of_its_oxygens_on_Hf": 0.31}}, "Si_O_Si_bridges": 44, "oxygens_on_one_Si": 8, "O_O_bonds": 0}, "structure_from_the_learned_potentials": {"cell_angstrom": [10.5, 10.5, 32.0], "elements": "O O O Si O Si O Si O O O Si Si O Si O Si O O Si O O O Si Si O O O Si Si O Si O Si O Si O Si O Si O O Si O Si O O O O Si O O O O O O O O O O Si O Si O Si O O O O O Si O Hf Hf O Hf O O O O O O Hf O Hf Hf O Hf O Hf O O O O O Hf Hf Hf O O Hf O Hf O O O O Hf Hf O O O Hf O O O Hf O O Hf O O O Hf O O O O O O Hf O Hf O O O Hf O O Hf O O Hf O O Nb Tc O Tc Nb O O O Tc O O Tc O O O O O O O O O O Tc O O O Tc O O O O O O", "tags": "1110100110100011111010010000001110010101011001001011010100111100100011102221121221221211112211121112121211212121221211222122212121112122121212211111111111111111111111111111111111", "positions_angstrom": [[2.351, 6.337, 10.147], [1.106, 2.104, 14.176], [4.408, 0.955, 9.987], [3.048, 6.274, 8.616], [5.811, 5.895, 10.087], [3.704, 4.766, 6.151], [3.866, 1.414, 7.661], [1.893, 7.385, 13.898], [0.605, 6.432, 13.984], [5.513, 8.206, 5.536], [4.961, 5.873, 12.544], [8.765, 9.824, 6.469], [5.03, 0.634, 8.478], [2.208, 0.648, 5.712], [9.637, 8.848, 11.133], [5.404, 6.988, 14.912], [5.643, 7.24, 9.173], [7.02, 0.025, 11.548], [8.583, 1.433, 9.94], [8.962, 6.721, 6.66], [2.567, 7.597, 12.43], [8.94, 5.704, 7.94], [10.147, 10.12, 5.624], [1.827, 7.668, 10.98], [7.987, 1.631, 8.455], [7.657, 6.452, 5.689], [0.04, 3.918, 9.097], [5.44, 9.821, 7.587], [5.764, 9.775, 5.98], [8.961, 4.293, 8.736], [1.952, 9.115, 10.167], [6.767, 8.926, 11.419], [0.785, 1.114, 9.498], [3.611, 1.467, 6.061], [2.461, 5.691, 5.548], [5.925, 6.907, 13.38], [8.666, 0.412, 7.659], [8.263, 3.822, 11.771], [1.766, 6.825, 7.795], [0.86, 9.999, 9.283], [6.324, 6.992, 7.734], [8.267, 4.224, 10.177], [3.727, 2.34, 10.548], [6.371, 1.542, 8.528], [6.106, 6.777, 6.128], [8.433, 2.269, 12.268], [8.414, 3.063, 7.806], [5.112, 5.533, 5.725], [9.926, 9.313, 9.613], [1.471, 6.856, 6.186], [6.109, 8.564, 9.98], [9.582, 10.315, 11.919], [4.819, 0.511, 5.384], [9.341, 4.72, 12.546], [8.879, 8.308, 7.065], [4.63, 3.654, 10.812], [3.632, 4.993, 7.771], [3.628, 3.132, 5.738], [0.242, 7.711, 11.461], [0.534, 2.814, 11.415], [8.411, 0.887, 11.455], [5.876, 8.358, 12.634], [1.202, 9.896, 6.131], [1.726, 8.403, 5.651], [5.514, 4.899, 11.357], [1.096, 9.805, 7.735], [4.09, 7.516, 8.814], [7.354, 10.024, 5.652], [6.738, 4.184, 12.103], [2.499, 2.972, 9.669], [0.905, 2.71, 9.801], [10.402, 6.494, 5.918], [4.04, 9.397, 26.182], [9.296, 9.392, 26.194], [5.186, 0.644, 26.616], [0.214, 7.87, 21.412], [0.527, 7.644, 19.365], [0.26, 2.392, 24.797], [6.807, 7.646, 22.976], [5.512, 5.896, 24.797], [5.182, 4.147, 26.611], [6.945, 9.125, 20.945], [4.036, 5.893, 26.181], [8.042, 2.392, 24.611], [5.842, 0.424, 21.162], [1.377, 0.644, 25.079], [9.902, 4.051, 19.572], [2.334, 6.79, 19.141], [1.757, 4.109, 22.97], [8.178, 5.948, 22.446], [0.263, 9.394, 24.799], [8.038, 5.896, 24.61], [4.98, 9.301, 16.617], [9.826, 2.105, 21.352], [5.161, 2.405, 21.285], [1.372, 7.643, 25.075], [5.504, 7.665, 21.267], [3.253, 2.456, 22.507], [1.967, 2.364, 20.969], [2.746, 0.649, 26.554], [0.713, 0.638, 20.929], [10.439, 7.638, 26.609], [2.922, 5.966, 22.414], [5.182, 7.644, 26.612], [9.536, 4.559, 22.599], [4.434, 9.397, 20.916], [8.0, 0.644, 26.572], [3.056, 9.448, 22.497], [4.037, 2.393, 26.184], [4.149, 7.632, 22.808], [2.785, 5.89, 24.592], [7.378, 3.497, 20.418], [1.374, 4.142, 25.076], [2.791, 9.405, 24.594], [3.733, 4.399, 15.342], [5.517, 9.397, 24.802], [8.909, 2.139, 19.478], [7.992, 2.998, 17.663], [2.743, 4.145, 26.55], [9.294, 2.39, 26.194], [0.257, 5.891, 24.794], [9.949, 0.037, 15.825], [7.997, 7.645, 26.567], [6.628, 4.145, 25.093], [10.439, 4.141, 26.611], [4.19, 0.652, 22.629], [2.79, 2.392, 24.593], [8.997, 4.837, 15.344], [2.743, 7.646, 26.544], [6.902, 0.416, 22.892], [8.124, 9.295, 22.548], [8.797, 6.264, 17.686], [9.292, 5.89, 26.193], [9.119, 8.034, 14.86], [7.996, 4.143, 26.567], [8.046, 9.402, 24.611], [0.38, 3.863, 21.434], [10.444, 0.641, 26.614], [6.704, 4.323, 22.855], [6.632, 0.645, 25.096], [5.361, 2.395, 17.132], [5.516, 2.394, 24.803], [6.627, 7.645, 25.094], [9.338, 7.609, 22.892], [7.448, 6.448, 13.488], [9.212, 5.923, 14.053], [1.72, 2.854, 12.823], [0.517, 8.256, 16.875], [5.926, 4.084, 21.103], [9.966, 5.912, 18.9], [3.0, 8.702, 18.418], [6.979, 2.778, 15.039], [5.678, 8.003, 18.926], [4.27, 5.878, 15.878], [4.167, 4.364, 22.284], [9.214, 6.52, 20.657], [6.64, 3.324, 16.59], [6.581, 5.955, 21.031], [1.759, 9.339, 20.942], [8.208, 8.165, 11.379], [9.786, 9.724, 21.505], [2.91, 6.916, 15.042], [1.411, 5.801, 20.95], [5.03, 4.518, 19.736], [2.261, 4.409, 13.083], [3.78, 6.627, 20.551], [1.595, 7.647, 22.924], [4.672, 9.232, 18.266], [3.847, 6.313, 17.485], [5.985, 4.996, 16.5], [3.084, 1.888, 12.014], [10.434, 8.977, 15.494], [1.638, 0.615, 22.927], [1.311, 8.924, 14.283], [1.242, 5.524, 18.142], [10.388, 0.904, 19.129], [7.356, 1.103, 20.003], [5.016, 0.302, 18.874]]}, "structure_after_r2SCAN": {"cell_angstrom": [10.5, 10.5, 32.0], "elements": "O O O Si O Si O Si O O O Si Si O Si O Si O O Si O O O Si Si O O O Si Si O Si O Si O Si O Si O Si O O Si O Si O O O O Si O O O O O O O O O O Si O Si O Si O O O O O Si O Hf Hf O Hf O O O O O O Hf O Hf Hf O Hf O Hf O O O O O Hf Hf Hf O O Hf O Hf O O O O Hf Hf O O O Hf O O O Hf O O Hf O O O Hf O O O O O O Hf O Hf O O O Hf O O Hf O O Hf O O Nb Tc O Tc Nb O O O Tc O O Tc O O O O O O O O O O Tc O O O Tc O O O O O O", "tags": "1110100110100011111010010000001110010101011001001011010100111100100011102221121221221211112211121112121211212121221211222122212121112122121212211111111111111111111111111111111111", "positions_angstrom": [[2.36, 6.368, 10.159], [1.125, 1.925, 14.155], [4.398, 0.955, 9.979], [3.048, 6.274, 8.616], [5.818, 5.928, 10.087], [3.704, 4.766, 6.151], [3.866, 1.414, 7.661], [1.603, 7.708, 13.87], [0.385, 6.684, 13.922], [5.513, 8.206, 5.536], [4.812, 5.868, 12.478], [8.765, 9.824, 6.469], [5.03, 0.634, 8.478], [2.208, 0.648, 5.712], [9.594, 8.853, 11.099], [4.925, 7.31, 14.729], [5.645, 7.257, 9.168], [6.999, 0.034, 11.531], [8.57, 1.446, 9.939], [8.962, 6.721, 6.66], [2.447, 7.733, 12.471], [8.94, 5.704, 7.94], [10.147, 10.12, 5.624], [1.791, 7.695, 10.972], [7.987, 1.631, 8.455], [7.657, 6.452, 5.689], [0.04, 3.918, 9.097], [5.44, 9.821, 7.587], [5.764, 9.775, 5.98], [8.961, 4.293, 8.736], [1.918, 9.141, 10.159], [6.737, 8.939, 11.382], [0.751, 1.127, 9.509], [3.611, 1.467, 6.061], [2.461, 5.691, 5.548], [5.679, 6.962, 13.345], [8.666, 0.412, 7.659], [8.215, 3.862, 11.806], [1.766, 6.825, 7.795], [0.826, 10.022, 9.281], [6.324, 6.992, 7.734], [8.299, 4.258, 10.201], [3.707, 2.351, 10.528], [6.371, 1.542, 8.528], [6.106, 6.777, 6.128], [8.388, 2.292, 12.261], [8.414, 3.063, 7.806], [5.112, 5.533, 5.725], [9.884, 9.335, 9.585], [1.471, 6.856, 6.186], [6.148, 8.604, 9.905], [9.548, 10.316, 11.895], [4.819, 0.511, 5.384], [9.189, 4.762, 12.7], [8.879, 8.308, 7.065], [4.618, 3.674, 10.711], [3.632, 4.993, 7.771], [3.628, 3.132, 5.738], [0.189, 7.693, 11.366], [0.549, 2.88, 11.437], [8.384, 0.907, 11.455], [5.762, 8.358, 12.505], [1.202, 9.896, 6.131], [1.726, 8.403, 5.651], [5.457, 4.914, 11.327], [1.096, 9.805, 7.735], [4.09, 7.516, 8.814], [7.354, 10.024, 5.652], [6.674, 4.205, 12.072], [2.484, 2.957, 9.627], [0.895, 2.723, 9.834], [10.402, 6.494, 5.918], [3.598, 10.547, 26.322], [8.855, 10.542, 26.334], [4.745, 1.794, 26.756], [-0.25, 8.99, 21.525], [0.061, 8.788, 19.443], [-0.182, 3.542, 24.937], [6.364, 8.789, 23.112], [5.07, 7.046, 24.936], [4.741, 5.296, 26.751], [6.5, 10.287, 21.094], [3.594, 7.043, 26.321], [7.601, 3.542, 24.751], [5.38, 1.578, 21.364], [0.936, 1.794, 25.219], [9.493, 5.157, 19.682], [1.872, 7.974, 19.286], [1.332, 5.267, 23.1], [7.708, 7.061, 22.579], [-0.179, 10.543, 24.938], [7.596, 7.045, 24.75], [4.83, 10.242, 16.613], [9.383, 3.247, 21.523], [4.69, 3.554, 21.429], [0.931, 8.792, 25.215], [5.041, 8.834, 21.42], [2.827, 3.623, 22.645], [1.528, 3.506, 21.12], [2.305, 1.798, 26.694], [0.274, 1.758, 21.084], [9.998, 8.788, 26.749], [2.467, 7.132, 22.553], [4.74, 8.794, 26.752], [9.113, 5.714, 22.727], [3.987, 10.566, 21.096], [7.559, 1.794, 26.712], [2.597, 10.594, 22.64], [3.595, 3.543, 26.323], [3.699, 8.777, 22.963], [2.344, 7.04, 24.732], [6.92, 4.646, 20.533], [0.932, 5.292, 25.216], [2.35, 10.554, 24.734], [3.157, 5.004, 15.93], [5.076, 10.547, 24.942], [8.454, 3.259, 19.698], [7.59, 3.84, 17.724], [2.301, 5.295, 26.69], [8.853, 3.539, 26.333], [-0.184, 7.041, 24.933], [9.241, 0.524, 14.966], [7.555, 8.794, 26.707], [6.186, 5.294, 25.233], [9.998, 5.291, 26.751], [3.723, 1.81, 22.816], [2.348, 3.541, 24.733], [8.958, 5.259, 15.551], [2.302, 8.796, 26.684], [6.468, 1.567, 23.041], [7.682, 10.427, 22.693], [8.433, 7.258, 17.704], [8.85, 7.04, 26.332], [8.821, 8.296, 14.566], [7.555, 5.293, 26.707], [7.605, 10.551, 24.751], [-0.043, 5.008, 21.566], [10.002, 1.791, 26.754], [6.294, 5.449, 23.0], [6.19, 1.795, 25.236], [5.046, 3.02, 16.983], [5.075, 3.544, 24.943], [6.185, 8.795, 25.234], [8.887, 8.732, 22.996], [7.149, 6.435, 13.654], [9.013, 6.116, 14.094], [1.711, 2.858, 12.902], [-0.131, 9.232, 16.686], [5.441, 5.245, 21.183], [9.542, 7.017, 19.004], [2.659, 9.651, 18.268], [6.805, 3.534, 15.035], [5.284, 9.063, 19.072], [3.864, 6.505, 16.045], [3.749, 5.547, 22.4], [8.739, 7.628, 20.742], [6.316, 4.014, 16.568], [6.071, 7.09, 21.18], [1.316, 10.457, 21.046], [8.174, 8.163, 11.397], [9.341, 10.862, 21.649], [2.498, 7.468, 15.189], [0.937, 6.966, 21.078], [4.558, 5.615, 19.796], [2.212, 4.409, 13.271], [3.312, 7.8, 20.692], [1.136, 8.797, 23.052], [4.343, 10.218, 18.221], [3.602, 7.181, 17.57], [5.593, 5.675, 16.532], [3.08, 1.954, 11.998], [9.945, 9.509, 15.101], [1.165, 1.736, 23.062], [0.946, 9.24, 14.061], [0.869, 6.678, 18.256], [9.91, 2.025, 19.3], [6.843, 2.251, 20.118], [4.544, 1.27, 18.874]]}, "run_times": ["melt and quench of 2 cells with the learned potential PET-MAD, 64 runs (178 atoms): 2,289 to 5,426 s each on 4 vCPUs (AMD EPYC, Intel Xeon).", "r²SCAN relaxation, 127 runs (178 atoms): 216 to 880 s each on 16 vCPUs (AMD EPYC, Intel Xeon).", "HSE06 single point, 4 runs (178 atoms): 954 to 1,669 s each on 16 vCPUs (AMD EPYC, Intel Xeon)."]}